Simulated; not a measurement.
{"formula": "Sc4NiRh", "space_group": "C2/c", "property": "Bader charges", "method": {"name": "r²SCAN, with Bader's analysis of the density", "program": "our DFT code", "known_error": "In our tests on over 100 crystals, our DFT code's and VASP's mean charges of an element differed by 0.01 e in the median, and by about 0.3 e at most, in perchlorates, where our DFT code's match a calculation with all the electrons."}, "notes": ["A Bader charge is not an oxidation state: in a salt it's usually smaller, and in an alloy it also counts how the atoms share the space.", "Our own script averages the atoms' charges, and gives any maximum of the density on a bond between two like atoms of a non-metal or metalloid to those atoms.", "Electrons between the atoms, as in an electride, count as an atom's unless the density has a maximum there."], "values": {"mean_charges_e": {"Sc": 1.32, "Ni": -2.29, "Rh": -2.99}, "mean_basin_volumes_Å3": {"Sc": 13.9, "Ni": 26.1, "Rh": 37.5}}, "structure": {"cell": {"a": 8.235, "b": 12.088, "c": 5.656, "beta": 122.14}, "sites": [["Sc", "8f", 0.1282, 0.1766, 0.0988], ["Sc", "8f", 0.1983, 0.4368, 0.2723], ["Ni", "4e", 0, 1.0008, 0.25], ["Rh", "4e", 0, 0.6418, 0.25]], "relaxed_in": "r²SCAN", "starting_structure": "a calculated one from the Alexandria database"}, "ground_state": {"method": "r²SCAN", "program": "our DFT code", "energy_above_hull_meV_per_atom": 61, "magnetic_order": "none"}, "run_times": {"this_property": ["Our DFT code, r²SCAN single point with Bader charges (12 atoms, 360 k-points): 20 s on 16 vCPUs (Intel Xeon)."]}}